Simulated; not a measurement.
{"series": "Al0.67Sc0.33N with 4 X on cation sites, in a cell of 48 formula units, as a film at +3% strain", "what_changes": "the element X", "about": "These values are gathered from the members' own records, and the series may have further members that aren't given here. A pair of members is compared in the methods that have both. The methods disagree on it if two put it in opposite orders, each by more than any stated margin, and it's otherwise too close to tell if one is within that margin. Signs are counted likewise. A percentage is null where the mean size is within the margin. Agreement between methods doesn't show that they're right.", "quantities": [{"quantity": "the wurtzite phase's gap, in eV", "methods_and_checks": ["DFT, from structures that the learned potential PET-MAD proposed. Each semilocal functional has its own relaxations, and any other method is a single point on those of r²SCAN+rVV10. A film is a bulk cell, strained from its own composition's stress-free wurtzite phase. The gap counts a defect's level. The nearest checks against measurements follow. The HSE06 gap, against AlScN, AlBN, AlYN and ZnMgO films: 12% off on 13 values (mark 10%); the changes are 39% off; 7 of 8 go the right way. This missed our marks."], "members": [{"member": "B", "r²SCAN+rVV10": 2.46, "r²SCAN": 2.5, "PBEsol": 1.97, "LDA": 1.89, "HSE06": 3.31}, {"member": "Y", "r²SCAN+rVV10": 2.76, "r²SCAN": 2.86, "PBEsol": 2.13, "LDA": 2.0, "HSE06": 3.58}, {"member": "La", "r²SCAN+rVV10": 2.75, "r²SCAN": 2.8, "PBEsol": 2.32, "LDA": 2.26, "HSE06": 3.58}, {"member": "Ga", "r²SCAN+rVV10": 2.91, "r²SCAN": 2.99, "PBEsol": 2.38, "LDA": 2.27, "HSE06": 3.77}], "agreement": {"margin": 0.03, "all methods": {"on_each_member's_sign": {"agree": 4, "disagree": 0}, "on_each_pair's_order": {"agree": 4, "disagree": 1, "too_close_to_tell": 1}}, "r²SCAN against r²SCAN+rVV10": {"on_each_member's_sign": {"agree": 4, "disagree": 0}, "on_each_pair's_order": {"agree": 5, "disagree": 0, "too_close_to_tell": 1}, "mean_difference": 0.0675, "mean_absolute_difference_as_percent_of_the_mean_size": 2.5, "mean_absolute_difference_in_changes_between_members_as_percent_of_their_mean_size": 15.4}, "PBEsol against r²SCAN+rVV10": {"on_each_member's_sign": {"agree": 4, "disagree": 0}, "on_each_pair's_order": {"agree": 5, "disagree": 0, "too_close_to_tell": 1}, "mean_difference": -0.52, "mean_absolute_difference_as_percent_of_the_mean_size": 19.1, "mean_absolute_difference_in_changes_between_members_as_percent_of_their_mean_size": 47.1}, "LDA against r²SCAN+rVV10": {"on_each_member's_sign": {"agree": 4, "disagree": 0}, "on_each_pair's_order": {"agree": 4, "disagree": 0, "too_close_to_tell": 2}, "mean_difference": -0.615, "mean_absolute_difference_as_percent_of_the_mean_size": 22.6, "mean_absolute_difference_in_changes_between_members_as_percent_of_their_mean_size": 64.7}, "HSE06 against r²SCAN+rVV10": {"on_each_member's_sign": {"agree": 4, "disagree": 0}, "on_each_pair's_order": {"agree": 5, "disagree": 0, "too_close_to_tell": 1}, "mean_difference": 0.84, "mean_absolute_difference_as_percent_of_the_mean_size": 30.9, "mean_absolute_difference_in_changes_between_members_as_percent_of_their_mean_size": 10.3}}}, {"quantity": "the barrier to uniform reversal by the layered hexagonal structure, in meV per formula unit", "methods_and_checks": ["DFT, from structures that the learned potential PET-MAD proposed. Each semilocal functional has its own relaxations, and any other method is a single point on those of r²SCAN+rVV10. A film is a bulk cell, strained from its own composition's stress-free wurtzite phase. A barrier is its top over the starting state, so it leaves out the larger climb from any lower structure on the way. Barriers have no measured values. The nearest checks against measurements follow, for r²SCAN+rVV10. The steepest slope of a uniform reversal's energy against its polarisation, in stress-free cells, against alloy films' coercive fields: 4.0 times as large on 9 values (mark 50%). This missed our marks. In clamped AlScN it's 6 times. Films switch by nuclei and moving walls. That slope's relative changes, against those of coercive fields: the changes are 39% off; 12 of 14 go the right way. This met our marks."], "members": [{"member": "B", "note": "No value, as the reversed state had 3 of its 24 columns turn back."}, {"member": "Y", "r²SCAN+rVV10": 76.4, "r²SCAN": 86.1, "PBEsol": 45.9, "LDA": 40.1, "HSE06": 75.1}, {"member": "La", "r²SCAN+rVV10": 148.2, "r²SCAN": 155.4, "PBEsol": 112.8, "LDA": 111.5, "HSE06": 146.5}, {"member": "Ga", "r²SCAN+rVV10": 82.5, "r²SCAN": 93.4, "PBEsol": 53.3, "LDA": 44.7, "HSE06": 84.2}], "agreement": {"margin": 2.0, "all methods": {"on_each_member's_sign": {"agree": 3, "disagree": 0}, "on_each_pair's_order": {"agree": 3, "disagree": 0}}, "r²SCAN against r²SCAN+rVV10": {"on_each_member's_sign": {"agree": 3, "disagree": 0}, "on_each_pair's_order": {"agree": 3, "disagree": 0}, "mean_difference": 9.27, "mean_absolute_difference_as_percent_of_the_mean_size": 9.1, "mean_absolute_difference_in_changes_between_members_as_percent_of_their_mean_size": 5.2}, "PBEsol against r²SCAN+rVV10": {"on_each_member's_sign": {"agree": 3, "disagree": 0}, "on_each_pair's_order": {"agree": 3, "disagree": 0}, "mean_difference": -31.7, "mean_absolute_difference_as_percent_of_the_mean_size": 31.0, "mean_absolute_difference_in_changes_between_members_as_percent_of_their_mean_size": 8.6}, "LDA against r²SCAN+rVV10": {"on_each_member's_sign": {"agree": 3, "disagree": 0}, "on_each_pair's_order": {"agree": 3, "disagree": 0}, "mean_difference": -36.9, "mean_absolute_difference_as_percent_of_the_mean_size": 36.1, "mean_absolute_difference_in_changes_between_members_as_percent_of_their_mean_size": 2.1}, "HSE06 against r²SCAN+rVV10": {"on_each_member's_sign": {"agree": 3, "disagree": 0}, "on_each_pair's_order": {"agree": 3, "disagree": 0}, "mean_difference": -0.433, "mean_absolute_difference_as_percent_of_the_mean_size": 1.5, "mean_absolute_difference_in_changes_between_members_as_percent_of_their_mean_size": 4.7}}}, {"quantity": "the barrier on the lowest free path found, in meV per formula unit", "methods_and_checks": ["DFT, from structures that the learned potential PET-MAD proposed. Each semilocal functional has its own relaxations, and any other method is a single point on those of r²SCAN+rVV10. A film is a bulk cell, strained from its own composition's stress-free wurtzite phase. A barrier is its top over the starting state, so it leaves out the larger climb from any lower structure on the way. On a free path the rows of atoms needn't reverse in step, so its barrier depends on the cell's size. The main method is r²SCAN+rVV10. The other methods have only the saddle that is highest in the main one. Barriers have no measured values. The nearest checks against measurements follow, for r²SCAN+rVV10. The steepest slope of a uniform reversal's energy against its polarisation, in stress-free cells, against alloy films' coercive fields: 4.0 times as large on 9 values (mark 50%). This missed our marks. In clamped AlScN it's 6 times. Films switch by nuclei and moving walls. That slope's relative changes, against those of coercive fields: the changes are 39% off; 12 of 14 go the right way. This met our marks."], "members": [{"member": "B", "note": "No value, for a reason that its own record gives."}, {"member": "Y", "r²SCAN+rVV10": 32.3, "r²SCAN": 33.5, "PBEsol": 24.6, "LDA": 23.0, "HSE06": 30.9}, {"member": "La", "r²SCAN+rVV10": 40.0, "r²SCAN": 39.0, "PBEsol": 36.0, "LDA": 37.0, "HSE06": 37.6}, {"member": "Ga", "r²SCAN+rVV10": 46.1, "r²SCAN": 46.9, "PBEsol": 39.6, "LDA": 37.3, "HSE06": 45.1}], "agreement": {"margin": 2.0, "all methods": {"on_each_member's_sign": {"agree": 3, "disagree": 0}, "on_each_pair's_order": {"agree": 2, "disagree": 0, "too_close_to_tell": 1}}, "r²SCAN against r²SCAN+rVV10": {"on_each_member's_sign": {"agree": 3, "disagree": 0}, "on_each_pair's_order": {"agree": 3, "disagree": 0}, "mean_difference": 0.333, "mean_absolute_difference_as_percent_of_the_mean_size": 2.5, "mean_absolute_difference_in_changes_between_members_as_percent_of_their_mean_size": 15.9}, "PBEsol against r²SCAN+rVV10": {"on_each_member's_sign": {"agree": 3, "disagree": 0}, "on_each_pair's_order": {"agree": 3, "disagree": 0}, "mean_difference": -6.07, "mean_absolute_difference_as_percent_of_the_mean_size": 15.4, "mean_absolute_difference_in_changes_between_members_as_percent_of_their_mean_size": 26.8}, "LDA against r²SCAN+rVV10": {"on_each_member's_sign": {"agree": 3, "disagree": 0}, "on_each_pair's_order": {"agree": 2, "disagree": 0, "too_close_to_tell": 1}, "mean_difference": -7.03, "mean_absolute_difference_as_percent_of_the_mean_size": 17.8, "mean_absolute_difference_in_changes_between_members_as_percent_of_their_mean_size": 45.7}, "HSE06 against r²SCAN+rVV10": {"on_each_member's_sign": {"agree": 3, "disagree": 0}, "on_each_pair's_order": {"agree": 3, "disagree": 0}, "mean_difference": -1.6, "mean_absolute_difference_as_percent_of_the_mean_size": 4.1, "mean_absolute_difference_in_changes_between_members_as_percent_of_their_mean_size": 10.1}}}, {"quantity": "the polarisation that reverses by the layered hexagonal structure, in μC/cm²", "methods_and_checks": ["DFT, from structures that the learned potential PET-MAD proposed. Each semilocal functional has its own relaxations, and any other method is a single point on those of r²SCAN+rVV10. A film is a bulk cell, strained from its own composition's stress-free wurtzite phase. The nearest checks against measurements follow, for r²SCAN+rVV10. The polarisation, against the remanent one of AlScN, AlBN, AlYN, AlGdN, GaScN and ZnMgO films: 7% off on 15 values (mark 10%); the changes are 37% off; 6 of 6 go the right way. This met our marks."], "members": [{"member": "B", "note": "No value, as the reversed state had 3 of its 24 columns turn back."}, {"member": "Y", "r²SCAN+rVV10": 76.8, "r²SCAN": 79.1, "PBEsol": 70.1, "LDA": 67.8}, {"member": "La", "r²SCAN+rVV10": 84.8, "r²SCAN": 85.8, "PBEsol": 81.1, "LDA": 81.0}, {"member": "Ga", "r²SCAN+rVV10": 88.0, "r²SCAN": 90.1, "PBEsol": 83.4, "LDA": 81.5}], "agreement": {"margin": 0.3, "all methods": {"on_each_member's_sign": {"agree": 3, "disagree": 0}, "on_each_pair's_order": {"agree": 3, "disagree": 0}}, "r²SCAN against r²SCAN+rVV10": {"on_each_member's_sign": {"agree": 3, "disagree": 0}, "on_each_pair's_order": {"agree": 3, "disagree": 0}, "mean_difference": 1.8, "mean_absolute_difference_as_percent_of_the_mean_size": 2.2, "mean_absolute_difference_in_changes_between_members_as_percent_of_their_mean_size": 11.6}, "PBEsol against r²SCAN+rVV10": {"on_each_member's_sign": {"agree": 3, "disagree": 0}, "on_each_pair's_order": {"agree": 3, "disagree": 0}, "mean_difference": -5.0, "mean_absolute_difference_as_percent_of_the_mean_size": 6.0, "mean_absolute_difference_in_changes_between_members_as_percent_of_their_mean_size": 26.8}, "LDA against r²SCAN+rVV10": {"on_each_member's_sign": {"agree": 3, "disagree": 0}, "on_each_pair's_order": {"agree": 3, "disagree": 0}, "mean_difference": -6.43, "mean_absolute_difference_as_percent_of_the_mean_size": 7.7, "mean_absolute_difference_in_changes_between_members_as_percent_of_their_mean_size": 46.4}}}]}